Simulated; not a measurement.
{"formula": "CuMnSnS4", "space_group": "Imma", "property": "orbital make-up of the electronic states", "method": {"name": "r²SCAN, with Löwdin's projections of the states", "program": "our DFT code", "known_error": "In our tests on 61 crystals, our DFT code and VASP agreed within 0.05 eV on a centre and 1 point on a share nine times in ten, but another choice of orbitals often changes a share by 10 to 60% of itself, and typically moves a centre by 0.1 eV, or by 0.3 for an early metal's d and 0.7 for a metal's p."}, "notes": ["Our DFT code projects the states on free atoms' orbitals, made orthogonal by Löwdin's method, and our own script averages over energy, so counts and shares are approximate.", "A shell's centre is the mean energy of the middle 80% of its filled states, over all its element's atoms, and its marks are the means around their 10% and 90% points. Its count includes its share of the bonds, so a formally empty shell has one too.", "Energies are from the Fermi level, and states are counted down to −12 eV, or −17 for Sn 5s, Sn 5p and S 3p. A shell may have gaps between its marks, so its centre is a mean and needn't be a level. Weight in a distant band can pull a mark far out, and the centre too.", "Densities of states are of both spins, and are converged to about 5%, except beside narrow peaks and in dips. Those at the Fermi level are averaged over about 0.1 eV, so beside a steep edge they take in its tail.", "The rest of the states lies in shells that aren't named, such as most elements' outer s, or in no orbital, as between the atoms. Most metals' empty p shells aren't projected on, so their neighbours' counts and shares take in part of that weight.", "These states are calculated without spin–orbit coupling, which would split Sn 5p.", "The remaining notes are on the crystal's structure and ground state.", "Without a U, r²SCAN can turn an insulating sulfide or selenide with moments into a metal, as r²SCAN did GaV₄S₈ in our tests, though most such metals had no gap in HSE06 either.", "r²SCAN can give a metal moments that are too large, or that the real one lacks, and can choose the wrong order."], "structure": {"cell": {"a": 7.166, "b": 7.311, "c": 10.295}, "sites": [["Cu", "4e", 0, 0.25, 0.6369], ["Mn", "4c", 0.25, 0.25, 0.25], ["Sn", "4a", 0, 0, 0], ["S", "8h", 0, 0.0164, 0.248], ["S", "8i", 0.2494, 0.25, 0.4942]], "relaxed_in": "r²SCAN", "starting_structure": "a calculated one from the Alexandria database"}, "values": {"filled_shells": {"Cu 3d": {"electrons_per_atom": 9.7, "centre_eV": -2.22, "lower_mark_eV": -4.0, "upper_mark_eV": -1.0}, "Mn 3d": {"electrons_per_atom": 5.2, "centre_eV": -3.54, "lower_mark_eV": -5.0, "upper_mark_eV": -1.6}, "Sn 5s": {"electrons_per_atom": 1.2, "centre_eV": -8.86, "lower_mark_eV": -14.8, "upper_mark_eV": -4.8}, "Sn 5p": {"electrons_per_atom": 2.0, "centre_eV": null, "lower_mark_eV": null, "upper_mark_eV": -2.6}, "S 3p": {"electrons_per_atom": 4.8, "centre_eV": -3.66, "lower_mark_eV": -6.1, "upper_mark_eV": -1.2}}, "states_at_the_fermi_level_per_eV_per_atom": 0.29, "mean_states_per_eV_per_atom_in_ranges_from_the_fermi_level": {"−1.5 to 0 eV": 0.53, "−0.3 to 0 eV": 0.25, "0 to 0.3 eV": 0.35, "0 to 1.5 eV": 0.23}, "shares_at_the_fermi_level_percent": {"S 3p": 58, "Mn 3d": 25, "Cu 3d": 11, "Sn 5s": 1, "Sn 5p": 1, "the rest": 4}, "states_at_the_fermi_level_per_eV_per_atom_of_its_element": {"Cu 3d": 0.22, "Mn 3d": 0.49, "Sn 5s": 0.02, "Sn 5p": 0.019, "S 3p": 0.29}}, "ground_state": {"method": "r²SCAN", "program": "our DFT code", "energy_above_hull_meV_per_atom": 3, "magnetic_order": "ferromagnetic"}, "notes_on_the_results": {"notes": ["Part of Sn 5p lies far down, among the s bands, which pull its lower mark down to −14.0 eV, and can pull its centre too, which comes out at −7.22 eV, so neither is given as a value.", "Within 1.5 eV of the Fermi level the density of states, per eV and atom and averaged over about 0.1 eV, is highest (0.89) at −1.25 eV. Within 1.5 eV of the Fermi level it is lowest (0.12) at +0.65 eV."]}, "run_times": {"this_property": ["Our DFT code, r²SCAN single point with density of states (14 atoms, 6×6×6 k-mesh, 11×11×11 k-mesh for the density of states, spin-polarised): 93 s on 16 vCPUs (AMD EPYC)."]}}